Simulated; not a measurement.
{"formula": "LaAs2", "space_group": "P2_1/c", "property": "orbital make-up of the electronic states", "method": {"name": "r²SCAN+rVV10, with Löwdin's projections of the states", "program": "our DFT code", "known_error": "In our tests on 61 crystals, our DFT code and VASP agreed within 0.05 eV on a centre and 1 point on a share nine times in ten, but another choice of orbitals often changes a share by 10 to 60% of itself, and typically moves a centre by 0.1 eV, or by 0.3 for an early metal's d and 0.7 for a metal's p."}, "notes": ["Our DFT code projects the states on free atoms' orbitals, made orthogonal by Löwdin's method, and our own script averages over energy, so counts and shares are approximate.", "A shell's centre is the mean energy of the middle 80% of its filled states, over all its element's atoms, and its marks are the means around their 10% and 90% points. Its count includes its share of the bonds, so a formally empty shell has one too.", "Energies are from the valence-band top, and states are counted down to −12 eV, or −17 for La 5d, As 4s and As 4p. A shell may have gaps between its marks, so its centre is a mean and needn't be a level. Weight in a distant band can pull a mark far out, and the centre too.", "The shares of the highest filled and the lowest empty state are means over any states that are degenerate with them. Those within 0.3 eV can differ, since a flatter band nearby can outweigh that state.", "The rest of the states lies in shells that aren't named, such as most elements' outer s, or in no orbital, as between the atoms. Most metals' empty p shells aren't projected on, so their neighbours' counts and shares take in part of that weight.", "The d shell of La is wide enough to take in part of the neighbours' states, so its weight in the filled states can be too high.", "The f shell of La is empty in the free atom, so its count is mixed in from other states, and its weight in the filled states depends much on the projection.", "r²SCAN puts the empty f levels of La too low, so their share of the lowest empty states can be too high."], "caution": "The crystal's structure or ground state is in some doubt; see the notes after the results.", "structure": {"cell": {"a": 4.238, "b": 6.937, "c": 10.686, "beta": 106.6}, "sites": [["La", "4e", 0.0877, 0.1847, 0.3609], ["As", "4e", 0.2838, 0.6228, 0.4506], ["As", "4e", 0.4646, 0.15, 0.6703]], "relaxed_in": "r²SCAN+rVV10", "starting_structure": "a calculated one from the Materials Project"}, "values": {"filled_shells": {"La 5d": {"electrons_per_atom": 2.0, "centre_eV": null, "lower_mark_eV": null, "upper_mark_eV": -0.8}, "La 4f": {"electrons_per_atom": 0.2, "centre_eV": -1.61, "lower_mark_eV": -5.2, "upper_mark_eV": -0.5}, "As 4s": {"electrons_per_atom": 1.6, "centre_eV": -10.41, "lower_mark_eV": -12.6, "upper_mark_eV": -6.7}, "As 4p": {"electrons_per_atom": 3.5, "centre_eV": -2.61, "lower_mark_eV": -6.3, "upper_mark_eV": -0.9}}, "shares_within_0.3_eV_of_the_valence_band_top_percent": {"As 4p": 70, "La 5d": 16, "La 4f": 7, "As 4s": 4, "the rest": 3}, "shares_within_0.3_eV_of_the_conduction_band_bottom_percent": {"La 5d": 56, "As 4p": 31, "La 4f": 6, "As 4s": 2, "the rest": 4}, "shares_of_the_highest_filled_state_percent": {"As 4p": 67, "La 5d": 17, "La 4f": 11, "As 4s": 4, "the rest": 2}, "shares_of_the_lowest_empty_state_percent": {"La 5d": 63, "As 4p": 28, "La 4f": 4, "As 4s": 1, "the rest": 4}}, "ground_state": {"method": "r²SCAN+rVV10", "program": "our DFT code", "energy_above_hull_meV_per_atom": 0, "magnetic_order": "none"}, "notes_on_the_results": {"notes": ["Part of La 5d lies far down, among the s bands, which pull its lower mark down to −9.9 eV, and can pull its centre too, which comes out at −2.83 eV, so neither is given as a value.", "The remaining notes are on the crystal's structure and ground state.", "In r²SCAN+rVV10, a gap as narrow as this crystal's is often half the real one, or less."]}, "run_times": {"this_property": ["Our DFT code, r²SCAN+rVV10 single point with density of states (12 atoms, 105 k-points, 624-point k-mesh for the density of states): 86 s on 16 vCPUs (Intel Xeon)."]}}